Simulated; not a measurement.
{"formula": "Cs3Cu3Ta2S8", "space_group": "C2", "property": "relaxed structure and formation energy", "method": {"name": "r²SCAN+rVV10", "program": "dft"}, "notes": ["The values with spin–orbit coupling rest on a further run, with no atom moved. All the others leave it out.", "The hull is built from a list of measured and predicted phases of these elements, in the same method. Most of those were relaxed by a learned potential and then loosely by DFT, which in a few left the potential's cell as it was.", "In our tests the cohesive energies of 22 transition metals missed by 0.4 eV per atom on average, and a compound carries its elements' errors in proportion.", "A label such as Cs1 counts that element's sites, in the structure's order.", "The formation energy is relative to bcc Cs, fcc Cu, bcc Ta and orthorhombic S₈.", "Our list of phases has no other structure of this formula, so none was compared.", "r²SCAN+rVV10 puts Cu's and Ag's filled d levels too high, so such a compound's gap is typically 0.6 to 1.1 eV too narrow, and can close."], "structure": {"cell": {"a": 20.218, "b": 5.557, "c": 7.769, "beta": 98.82}, "sites": [["Cs", "2a", 0, 0, 0], ["Cs", "4c", 0.1721, 0.526, 0.1985], ["Cu", "2b", 0, 0.2665, 0.5], ["Cu", "4c", 0.125, 0.7732, 0.6786], ["Ta", "4c", 0.1292, 0.2735, 0.685], ["S", "4c", 0.0405, 0.5091, 0.7396], ["S", "4c", 0.0914, 0.037, 0.4456], ["S", "4c", 0.163, 0.0221, 0.913], ["S", "4c", 0.2134, 0.5235, 0.6417]], "relaxed_in": "r²SCAN+rVV10", "before_relaxation": {"source": "a calculated one from the Open Quantum Materials Database", "space_group": "C2", "cell": {"a": 20.712, "b": 5.622, "c": 7.856, "beta": 98.63}, "sites": [["Cs", "2a", 0, 0, 0], ["Cs", "4c", 0.1759, 0.5224, 0.1992], ["Cu", "2b", 0, 0.2698, 0.5], ["Cu", "4c", 0.125, 0.7745, 0.6796], ["Ta", "4c", 0.128, 0.275, 0.6859], ["S", "4c", 0.0413, 0.5078, 0.7415], ["S", "4c", 0.0919, 0.0428, 0.4472], ["S", "4c", 0.1607, 0.025, 0.9127], ["S", "4c", 0.2112, 0.5208, 0.643]]}}, "values": {"formation_energy_eV_per_atom": -1.169, "energy_above_hull_meV_per_atom": 6, "cohesive_energy_eV_per_atom": 4.67, "band_gap_eV": 2.33, "gap_is_direct": false, "least_direct_gap_eV": 2.56, "density_g_per_cm3": 4.65, "volume_Å3_per_atom": 26.96, "magnetic_order": "none", "formation_energy_with_spin_orbit_eV_per_atom": -1.168, "band_gap_with_spin_orbit_eV": 2.31, "least_direct_gap_with_spin_orbit_eV": 2.52, "dimensions_of_bonding": 3, "is_polar": true, "nearest_neighbours_Å": {"Ta–S": 2.26, "Cu–S": 2.31, "Cs–S": 3.42}, "neighbours": {"Cs1": "8 S at 3.47 to 3.67 Å [CsS₈ cube]", "Cs2": "9 S at 3.42 to 4.11 Å [2 more S at 4.40 to 4.53 Å]", "Cu1 and Cu2": "4 S at 2.31 to 2.36 Å and 2 Ta at 2.78 Å [CuS₄ tetrahedron, angles 104 to 115°]", "Ta": "4 S (1 at 2.26, 1 at 2.28 and 2 at 2.31 Å) and 3 Cu at 2.78 Å [TaS₄ tetrahedron]", "S1": "1 Ta at 2.31 Å, 2 Cu at 2.34 and 2.36 Å and 3 Cs (1 at 3.57, 1 at 3.64 and 1 at 4.11 Å)", "S2": "1 Ta at 2.31 Å, 2 Cu at 2.34 and 2.35 Å and 3 Cs (1 at 3.67, 1 at 3.83 and 1 at 3.92 Å)", "S3": "1 Ta at 2.28 Å, 1 Cu at 2.32 Å (Ta–S–Cu 74°) and 4 Cs at 3.47 to 3.57 Å", "S4": "1 Ta at 2.26 Å, 1 Cu at 2.31 Å (Ta–S–Cu 75°) and 3 Cs (1 at 3.42, 1 at 3.70 and 1 at 3.72 Å)"}, "shortest_distances_of_other_pairs_Å": {"Cu–Cu": 3.84}, "lowest_mixture_of_other_formulas": [{"formula": "CsCu2TaS4", "space_group": "Ama2", "share_of_atoms": 0.5, "formation_energy_eV_per_atom": -1.037, "structure_is_by_analogy": true}, {"formula": "Cs2CuTaS4", "space_group": "Fddd", "share_of_atoms": 0.5, "formation_energy_eV_per_atom": -1.314, "structure_is_from": "our own calculations"}], "energy_above_that_mixture_meV_per_atom": 6}, "notes_on_the_results": {"notes": ["DFT reaches this structure both by itself and after a learned potential has taken the relaxation's first steps. No distortion of lower symmetry was looked for, except any that an order of spins or orbitals brings, so the crystal may be unstable against one.", "Through its 4 S, Cu1 shares edges with 2 Ta, and corners with 4 Cu (Cu–S–Cu 110 to 112°). Through its 4 S, Cu2 shares edges with 2 Ta, and corners with 2 Cu (Cu–S–Cu 110 to 112°). Through its 4 S, Ta shares edges with 3 Cu. That count leaves out Cs.", "No moments survive from a start with parallel spins.", "The band gap is indirect, from the zone-boundary point k = (0.5, 0.5, 0) to the zone-boundary point k = (0, 0, 0.5). The least direct gap lies at the zone-boundary point k = (0.5, 0.5, 0). Here k is in the reciprocal axes of the conventional cell."], "on_the_method": {"known_error": "On compounds with a large volume per atom in our tests, it missed measured formation enthalpies by 0.06 eV per atom and volumes by 1.7% on average. Its competing phases and elements may have used any of our builds. Put on one zero, their energies agreed within 0.13 meV per atom in nine of ten, but about one magnetic run in fifty ended in another state."}}, "run_times": {"relaxation_and_ground_state": ["The learned potential PET-MAD, first guess at the structure, which DFT may not use (16 atoms): 13 s on 4 vCPUs (Intel Xeon).", "r²SCAN+rVV10 single point, 3 runs (16 atoms): from 9 s to 21 s (both of those: 25 k-points, spin-polarised) on 16 vCPUs (Intel Xeon), summing to 49 s.", "r²SCAN+rVV10 single point (16 atoms, 15 k-points): 19 s on 4 vCPUs (Intel Xeon).", "r²SCAN+rVV10 relaxation, 3 runs (16 atoms): from 11 s (25 k-points, 2 steps) to 18 s (15 k-points, 5 steps) on 16 vCPUs (Intel Xeon), summing to 44 s.", "r²SCAN+rVV10 single point with band energies, 2 runs (16 atoms, 25 k-points): 24 s (bands at 56 k-points) and 28 s (bands at 64 k-points) on 16 vCPUs (Intel Xeon).", "r²SCAN+rVV10+SOC single point with band energies (16 atoms, 15 k-points, bands at 10 k-points): 22 s on 16 vCPUs (Intel Xeon).", "Together these used 47 vCPU-minutes."]}}